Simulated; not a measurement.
{"formula": "Cu2ScO4", "space_group": "C2/c", "property": "surface energy and band edges", "of": {"face": "(1 1 1)", "termination": "half a plane of Cu, with 2 O at 0.70 Å beneath it as cut"}, "method": {"name": "r²SCAN on a slab", "program": "dft", "known_error": "Magnets with a gap are untested, and on ten faces of other crystals ionisation energies were on average 0.8 eV too low in r²SCAN and 0.4 eV off in HSE06, and up to 1.7 and 1.1 too low."}, "notes": ["The slab was started in the crystal's magnetic order, and no other was tried at the face.", "The moments are sizes, for each element's outermost atoms, however deep those lie. Each is within a sphere whose radius is about 0.4 of its atom's shortest bond, so a change in that bond at the face changes the value by that alone.", "The cut leaves half of one plane on each side, and a face that ends in a whole plane can have very different values.", "The cut breaks 10.4 Sc–O (2.22 to 2.32 Å) and 6.9 Cu–O (1.90 to 1.93 Å) bonds per nm², for the two new faces together.", "The slab's atoms weren't shaken in DFT, so any distortion that orders the orbitals at the face may have been missed. In our tests with a U on six faces whose ions have a choice of orbitals, shaking lowered two surface energies, by 12 and 23%.", "The slab is bare and stoichiometric. A learned potential (PET-OMat) chose its cut and starting positions, from which r²SCAN relaxed it, with its middle held. A reconstruction may have been missed.", "The remaining notes are on the crystal's structure and ground state.", "r²SCAN can choose the wrong magnetic order, or give one to a crystal that really has none."], "caution": "Some of these results are doubtful; see the notes after them.", "values": {"surface_energy_J_per_m2": 1.27, "ionisation_energy_eV": 5.51, "electron_affinity_eV": 5.05, "gap_at_face_eV": 0.46, "tensile_surface_stress_averaged_over_directions_N_per_m": 1.7, "outer_atoms_move_out_from_slab_middle_A": {"Cu": -0.49}, "moment_within_spheres_of_topmost_atoms_μB": {"Cu": 0.45}, "their_moment_within_spheres_in_the_crystal_μB": {"Cu": 0.57}}, "structure": {"cell": {"a": 7.529, "b": 9.366, "c": 5.391, "beta": 133.38}, "sites": [["Cu", "4a", 0, 0, 0], ["Cu", "4c", 0.25, 0.25, 0], ["Sc", "4e", 0, 0.3735, 0.25], ["O", "8f", 0.1613, 0.1799, 0.2172], ["O", "8f", 0.1965, 0.4262, 0.0949]], "relaxed_in": "r²SCAN", "starting_structure": "a calculated one from the Materials Project", "slab": {"atoms": 224, "thickness_A": 19.2, "surface_cell": {"a": 10.81, "b": 11.9, "gamma": 63.7}}}, "ground_state": {"method": "r²SCAN", "program": "dft", "energy_above_hull_meV_per_atom": 4, "magnetic_order": "antiferromagnetic"}, "notes_on_the_results": {"notes": ["Relaxing forms new Cu–O bonds of 1.93 Å in place of severed ones.", "It moves Cu atoms by up to 1.0 Å, so the values are of a face that has rearranged, and may no longer end as it was cut.", "HSE06 wasn't run on this slab, and so gives no band edges, but it gives the crystal a gap of 1.92 eV.", "Another cut of this face gives 1.17 J/m², as the mean of its two sides.", "The remaining notes are on the crystal's structure and ground state.", "Without a U, the gap in r²SCAN of a compound with moments on an open d shell can be several times too narrow."]}, "run_times": {"this_property": ["The learned potential PET-OMat, first guess at the structure, which DFT may not use (28 atoms): 10 s on 4 vCPUs (Intel Xeon).", "The learned potential PET-OMat, screening and relaxations of candidate slabs, 4 runs: from 1.7 min (at most 96 atoms, 1 face) to 4.0 min (at most 191 atoms, 6 faces) on 16 vCPUs, summing to 11 min.", "r²SCAN single point, 12 runs (spin-polarised): from 33 s (28 atoms, 144 k-points) to 17 min (140 atoms, 18 k-points, cell with vacuum) on 16 vCPUs, summing to 1.8 h.", "r²SCAN single point (140 atoms, 55 k-points, spin-polarised, cell with vacuum): 10 min on 32 vCPUs (AMD EPYC).", "r²SCAN single point, 2 runs (spin-polarised): 4 s (28 atoms, 135 k-points) and 10 s (140 atoms, 9 k-points, cell with vacuum) on one H100 GPU.", "r²SCAN single point, 2 runs (spin-polarised): 2.6 min (28 atoms, 770 k-points) and 5.5 min (140 atoms, 9 k-points, cell with vacuum) on 16 vCPUs (AMD EPYC).", "r²SCAN single point (28 atoms, 144 k-points, spin-polarised): 97 s on 4 vCPUs (Intel Xeon 6975P-C).", "r²SCAN relaxation in a fixed cell (140 atoms, 6 k-points, spin-polarised, cell with vacuum, 7 steps): 12 min on 16 vCPUs (Intel Xeon).", "r²SCAN relaxation in a fixed cell (140 atoms, 6 k-points, spin-polarised, cell with vacuum, 10 steps): 22 s on one H100 GPU.", "r²SCAN relaxation in a fixed cell, 6 runs (spin-polarised, cell with vacuum): from 3.9 min (84 atoms, 15 k-points, 8 steps) to 18 min (224 atoms, 6 k-points, 7 steps) on 16 vCPUs (AMD EPYC), summing to 54 min.", "r²SCAN relaxation in a fixed cell (224 atoms, 6 k-points, spin-polarised, cell with vacuum, 6 steps): 8.3 min on 32 vCPUs (AMD EPYC).", "r²SCAN single point with band energies, 6 runs (spin-polarised): from 10 s (28 atoms, 32 k-points, bands at 1 k-point) to 36 min (224 atoms, 9 k-points, bands at 14 k-points, cell with vacuum) on 16 vCPUs, summing to 1.7 h.", "HSE06 single point with band energies (28 atoms, 32 k-points, bands at 5 k-points, spin-polarised): 1.9 min on 16 vCPUs (AMD EPYC).", "HSE06 single point (84 atoms, 6 k-points, spin-polarised, cell with vacuum): 14 min on 16 vCPUs (AMD EPYC).", "HSE06 single point (84 atoms, 8 k-points, spin-polarised, cell with vacuum): 20 min on 32 vCPUs (AMD EPYC).", "Together these used 104 vCPU-hours and 35 s of an H100.", "These runs were for 5 cuts of its faces together."]}}